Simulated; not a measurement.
{"material": "AlN with Ca on 16.7% of the cation sites and Zr on 16.7% of the cation sites, as a (0001) film at -1% biaxial strain", "wanted": "its permittivity, stiffness and piezoelectric constants", "series": ["AlN with 8 X on cation sites and 8 Zr on cation sites, in a cell of 48 formula units, as a film at -1% strain: the element X changes", "AlN with 8 Ca on cation sites and 8 X on cation sites, in a cell of 48 formula units, as a film at -1% strain: the element X changes", "AlN with n Ca on cation sites and n Zr on cation sites, in a cell of 48 formula units, as a film at -1% strain: the number n changes", "AlN with 8 Ca on cation sites and 8 Zr on cation sites, in a cell of 48 formula units, as a film: the strain changes"], "method": "Plane-wave PAW DFT in our DFT code, at 0 K, in a neutral periodic cell of 48 formula units, Al32Ca8Zr8N48, with a smooth cutoff centred at 570 eV (510 in HSE06). Structures were searched with the learned potential PET-MAD, and relaxed on the forces of r²SCAN+rVV10. The cations are in one fixed quasi-random arrangement. The film is a bulk cell with no surfaces, whose plane is held at this strain from the same composition's stress-free wurtzite phase (positive is tensile). Its height is free. Values in r²SCAN, PBEsol and LDA are each relaxed again in that functional, on its own lattice. Gaps are between the last filled and the first empty level on four k-points that include Γ, after a search for lower electronic states, and HSE06's are on the r²SCAN+rVV10 structures. Optical permittivities and Born charges are by perturbation theory, on k-points that our DFT code refines. The ions' harmonic response, the stiffness and the Berry phases are by finite differences on the k-point (¼, ¼, ¼).", "definitions": "Permittivities are relative and at fixed strain, stiffnesses are at fixed field, and piezoelectric constants are the proper ones. All are those of one domain, with no part from moving walls, hopping defects or a change of phase. Axis 3 is c, from a cation to the anion that it bonds along c, and the tensors are averaged about it. d33f = e33/C33 and e31f = e31 − e33·C13/C33 are a clamped film's, kt² = e33²/(e33² + ε₀·ε33·C33), and the sound speed is the longitudinal one at open circuit. Stiffnesses are the slopes of the stress in the strained state, and C13 is that of σ3. The effective polar frequency is that at which one vibration with all the Born charges' strength would give the ions' part of the permittivity. The shifts are means along axis 3, for a field or a strain along it, and linearity is tested only there. Coordinations are Hoppe's effective ones.", "known_errors": ["Mean errors of r²SCAN+rVV10 against measurements at room temperature, with marks that were set beforehand: undoped wurtzites' stiffness, 5% on 15 values (mark 10%); undoped wurtzites' piezoelectric constants, 17% on 6 values (mark 20%); undoped wurtzites' static permittivity, 8% on 5 values (mark 15%); AlScN's stiffness, 5% on 14 values (mark 10%) and 8% on 6 changes with doping (mark 50%); AlScN's piezoelectric constants e, 10% on 11 values (mark 20%) and 22% on 2 changes with doping (mark 50%); AlScN's piezoelectric constants d, 13% on 7 values (mark 30%); d33 in wurtzite alloys other than AlScN, 57% on 4 values (mark 30%), which misses; their gain in d33, 37% on 6 changes with doping (mark 50%); AlN alloys' coupling, 36% on 7 values (mark 30%) and 65% on 2 changes with doping (mark 50%), which misses; AlN alloys' sound speed, 6% on 5 values (mark 7%) and 20% on 3 changes with doping (mark 50%); AlN alloys' static permittivity, 19% on 8 values (mark 20%); wurtzites' optical permittivity, 12% on 11 values (mark 10%) and 37% on 5 changes with doping (mark 50%), which misses.", "For AlN and its alloys alone, the sizes were off by these amounts: static permittivity −35 to +15% (9 values); constants e −13 to +24% (14 values); constants d −22 to +28% (9 values); coupling −4 to +94% (7 values); stiffness −16 to +14% (19 values); optical permittivity −6 to −3% (3 values).", "Most alloys' measured values are films' or resonators', and laboratories differ by up to about half, so that error may not all be the method's. Strained films, GaN's piezoelectric constants and hosts other than AlN, GaN and ZnO weren't checked against measurements.", "Against denser k-meshes, in three alloys, the semilocal permittivities, stiffnesses and e33 moved by 0.2% at most, and the shears' e by under 2%.", "In 8 polar cells VASP, along our DFT code's patterns of shifts, differed on average by 12.6% in the ions' part of ε33, 1.2% in e33 and 0.3% in C33.", "In 12 nitride alloys, the standard deviation between two or three quasi-random arrangements was 0 to 8% in e33, 1 to 12% in d33f and 0 to 5% in ε33."], "phases": {"wurtzite": {"static_permittivity_33": {"r²SCAN+rVV10": 12.88, "r²SCAN": 13.11, "PBEsol": 13.6, "LDA": 13.26}, "static_permittivity_11": {"r²SCAN+rVV10": 10.17, "r²SCAN": 10.17, "PBEsol": 10.8, "LDA": 10.64}, "optical_permittivity_33": {"r²SCAN+rVV10": 5.26, "r²SCAN": 5.23, "PBEsol": 5.79, "LDA": 5.74}, "optical_permittivity_11": {"r²SCAN+rVV10": 5.11, "r²SCAN": 5.08, "PBEsol": 5.6, "LDA": 5.56}, "e33_C_per_m2": {"r²SCAN+rVV10": 1.6, "r²SCAN": 1.49, "PBEsol": 1.69, "LDA": 1.83}, "e31_C_per_m2": {"r²SCAN+rVV10": -0.82, "r²SCAN": -0.82, "PBEsol": -0.81, "LDA": -0.85}, "e15_C_per_m2": {"r²SCAN+rVV10": -0.42, "r²SCAN": -0.4, "PBEsol": -0.42, "LDA": -0.45}, "d33f_pm_per_V": {"r²SCAN+rVV10": 6.69, "r²SCAN": 6.23, "PBEsol": 7.67, "LDA": 8.06}, "e31f_C_per_m2": {"r²SCAN+rVV10": -1.63, "r²SCAN": -1.55, "PBEsol": -1.72, "LDA": -1.86}, "thickness_coupling_kt2_percent": {"r²SCAN+rVV10": 8.6, "r²SCAN": 7.4, "PBEsol": 9.7, "LDA": 11.2}, "C33_GPa": {"r²SCAN+rVV10": 239, "r²SCAN": 239, "PBEsol": 220, "LDA": 227}, "C11_GPa": {"r²SCAN+rVV10": 273, "r²SCAN": 272, "PBEsol": 258, "LDA": 270}, "C12_GPa": {"r²SCAN+rVV10": 136, "r²SCAN": 133, "PBEsol": 133, "LDA": 141}, "C13_GPa": {"r²SCAN+rVV10": 120, "r²SCAN": 117, "PBEsol": 118, "LDA": 126}, "C44_GPa": {"r²SCAN+rVV10": 73, "r²SCAN": 74, "PBEsol": 69, "LDA": 71}, "sound_speed_along_c_km_per_s": {"r²SCAN+rVV10": 8.39, "r²SCAN": 8.36, "PBEsol": 8.12, "LDA": 8.21}, "gap_eV": {"r²SCAN+rVV10": 1.93, "r²SCAN": 1.95, "PBEsol": 1.6, "LDA": 1.56, "HSE06": 2.69}, "lattice_constants_A": {"r²SCAN+rVV10": [3.273, 5.2], "r²SCAN": [3.277, 5.213], "PBEsol": [3.277, 5.194], "LDA": [3.252, 5.144]}, "what_explains_them_in_r²SCAN+rVV10": {"c_over_a": 1.589, "mean_u": 0.3856, "least_and_most_buckling_of_a_column_A": [0.25, 0.78], "volume_per_cation_site_A3": 24.12, "density_g_per_cm3": 3.71, "by_element": {"Al": {"coordination": 3.9, "bond_A": 1.905, "bader_charge_e": 2.49, "born_charge_11_33_e": [2.63, 2.73], "shift_against_N_pm_per_MV_per_cm": 0.29, "shift_against_N_pm_per_percent_of_strain": 0.65}, "Ca": {"coordination": 4.0, "bond_A": 2.271, "bader_charge_e": 1.43, "born_charge_11_33_e": [2.2, 2.24], "shift_against_N_pm_per_MV_per_cm": 0.46, "shift_against_N_pm_per_percent_of_strain": 2.37}, "Zr": {"coordination": 3.9, "bond_A": 2.061, "bader_charge_e": 2.26, "born_charge_11_33_e": [3.8, 3.99], "shift_against_N_pm_per_MV_per_cm": 0.45, "shift_against_N_pm_per_percent_of_strain": 1.89}, "N": {"coordination": 3.5, "bond_A": 1.941, "bader_charge_e": -2.27, "born_charge_11_33_e": [-2.75, -2.86]}}, "mean_stress_in_the_plane_GPa": -2.8, "effective_polar_frequency_11_33_per_cm": [560, 474], "ions'_part_of_the_permittivity_33": {"linear": 7.62, "between fields of ±1 MV/cm": 7.63}, "with_the_ions_clamped": {"e33_C_per_m2": -0.59, "C33_GPa": 377}, "ions'_part_of_e33_C_per_m2": {"linear": 2.18, "between strains of ±0.5%": 2.18}}}}, "changes": {"from": "AlN with Ca on 16.7% of the cation sites and Zr on 16.7% of the cation sites, as a (0001) film at 0% biaxial strain", "the wurtzite phase's static permittivity along c": {"r²SCAN+rVV10": -0.49, "r²SCAN": -0.61, "PBEsol": -0.55, "LDA": -0.5, "methods_agree_on_the_sign": "yes"}, "the wurtzite phase's e33, in C/m²": {"r²SCAN+rVV10": -0.2, "r²SCAN": -0.18, "PBEsol": -0.24, "LDA": -0.25, "methods_agree_on_the_sign": "yes"}, "the wurtzite phase's d33 with its plane clamped, in pm/V": {"r²SCAN+rVV10": -1.48, "r²SCAN": -1.35, "PBEsol": -1.93, "LDA": -2.01, "methods_agree_on_the_sign": "yes"}, "the wurtzite phase's thickness coupling kt², in %": {"r²SCAN+rVV10": -2.4, "r²SCAN": -2.0, "PBEsol": -3.2, "LDA": -3.5, "methods_agree_on_the_sign": "yes"}, "the wurtzite phase's C33, in GPa": {"r²SCAN+rVV10": 19, "r²SCAN": 19, "PBEsol": 19, "LDA": 20, "methods_agree_on_the_sign": "yes"}}, "r²SCAN+rVV10_structure_of_the_wurtzite_phase": {"cell_A": [[9.818, 0.0, 0.0], [0.0, 11.336, 0.0], [0.0, 0.0, 10.401]], "fractional_positions": {"Al": "0.9983 0.0124 0.9952; 0.1669 0.2420 0.0013; 0.0015 0.1557 0.2467; 0.9937 0.0093 0.5031; 0.1520 0.2583 0.5033; 0.9955 0.1714 0.7478; 0.1592 0.4141 0.7437; 0.9880 0.6734 0.2656; 0.1593 0.9304 0.2593; 0.9889 0.4986 0.5178; 0.9872 0.6694 0.7425; 0.1573 0.9195 0.7484; 0.3290 0.1657 0.2608; 0.5082 0.4061 0.2592; 0.5117 0.2504 0.4950; 0.3344 0.4959 0.0175; 0.5040 0.7384 0.9965; 0.5139 0.9239 0.2641; 0.5194 0.7522 0.5035; 0.5124 0.9020 0.7422; 0.8339 0.2443 0.9884; 0.6720 0.1567 0.2603; 0.6764 0.9974 0.5029; 0.8341 0.2447 0.5051; 0.6720 0.1644 0.7366; 0.8305 0.4114 0.7440; 0.6575 0.4939 0.9969; 0.8369 0.9240 0.2628; 0.6786 0.4995 0.5078; 0.8288 0.7564 0.5112; 0.6732 0.6640 0.7451; 0.8416 0.9270 0.7440", "Ca": "0.1615 0.4041 0.2433; 0.3446 0.9905 0.9979; 0.3439 0.0053 0.4901; 0.3288 0.1576 0.7327; 0.5075 0.4144 0.7487; 0.3387 0.6857 0.7624; 0.6684 0.0022 0.9907; 0.8121 0.7648 0.9835", "Zr": "0.9931 0.4969 0.9822; 0.1452 0.7595 0.0095; 0.1580 0.7565 0.4984; 0.5032 0.2512 0.0080; 0.3396 0.6741 0.2358; 0.3315 0.4908 0.4953; 0.8330 0.4065 0.2515; 0.6746 0.6675 0.2513", "N": "0.9968 0.9982 0.1877; 0.1641 0.2168 0.1809; 0.9950 0.1696 0.4340; 0.1415 0.4222 0.4573; 0.0041 0.0118 0.6841; 0.1363 0.2627 0.6830; 0.0018 0.1759 0.9360; 0.1771 0.4116 0.9527; 0.9782 0.5229 0.1827; 0.1482 0.7592 0.2166; 0.9808 0.6583 0.4492; 0.1374 0.9223 0.4358; 0.9941 0.5010 0.7069; 0.1335 0.7605 0.6903; 0.9999 0.6633 0.9223; 0.1451 0.9197 0.9338; 0.3388 0.9963 0.2343; 0.5065 0.2424 0.2134; 0.3267 0.2102 0.4387; 0.5262 0.4155 0.4416; 0.3344 0.9555 0.7056; 0.5234 0.2352 0.6674; 0.3309 0.1825 0.9487; 0.4915 0.4242 0.9690; 0.3578 0.4969 0.2070; 0.5136 0.7664 0.1835; 0.3490 0.6757 0.4418; 0.5359 0.9019 0.4385; 0.3086 0.4965 0.6837; 0.5329 0.7481 0.6753; 0.3265 0.6630 0.0001; 0.5136 0.8770 0.9184; 0.6738 0.0003 0.2129; 0.8351 0.2350 0.1797; 0.6764 0.1639 0.4407; 0.8358 0.4119 0.4511; 0.6739 0.9995 0.6880; 0.8349 0.2499 0.6874; 0.6736 0.1882 0.9182; 0.8154 0.4082 0.9364; 0.6617 0.4890 0.1860; 0.8412 0.7628 0.2109; 0.6767 0.6613 0.4470; 0.8398 0.9181 0.4497; 0.6974 0.5107 0.6818; 0.8322 0.7562 0.6963; 0.6401 0.6414 0.9295; 0.8595 0.9401 0.9172"}}, "run_times": ["one phase's search with PET-MAD, and its r²SCAN+rVV10 relaxations in our DFT code, 2 runs (96 atoms): 194 to 240 s each on 8 vCPUs (AMD EPYC).", "one phase's r²SCAN+rVV10 relaxations in our DFT code as a clamped film, with starts and steps from PET-MAD (96 atoms): 111 s on 8 vCPUs (AMD EPYC).", "r²SCAN+rVV10 relaxations and responses to fields and strains, for 1 phase, in our DFT code (96 atoms): 592 s on 16 vCPUs (AMD EPYC).", "the phases relaxed again in r²SCAN, in our DFT code, with steps from PET-MAD (96 atoms): 181 s on 8 vCPUs (Intel Xeon).", "r²SCAN relaxations and responses to fields and strains, for 1 phase, in our DFT code (96 atoms): 909 s on 16 vCPUs (Intel Xeon).", "the phases relaxed again in PBEsol, in our DFT code, with steps from PET-MAD (96 atoms): 67 s on 8 vCPUs (Intel Xeon).", "PBEsol relaxations and responses to fields and strains, for 1 phase, in our DFT code (96 atoms): 532 s on 16 vCPUs (Intel Xeon).", "the phases relaxed again in LDA, in our DFT code, with steps from PET-MAD (96 atoms): 82 s on 8 vCPUs (Intel Xeon).", "LDA relaxations and responses to fields and strains, for 1 phase, in our DFT code (96 atoms): 330 s on 16 vCPUs (AMD EPYC).", "HSE06 single points in our DFT code, with a search for lower electronic states (96 atoms): 12 s on one H100."]}